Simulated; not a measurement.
{"title": "On bare NiO(100), one Ni atom takes 2 Cl and then 1 TMEDA", "sort": "ligand addition", "process": "A model of a step in thermal atomic layer etching. Materials and reagents are varied systematically, so this pair needn't be a known or workable etch.", "surface": "bare NiO(100). The reacting atom is one of the top Ni atoms, chosen for its low coordination. It starts with 5 O as neighbours.", "notation": "Each energy is that of its equation's right side less the left, so it's negative where energy is released. What isn't in square brackets is a gas. TMEDA is tetramethylethylenediamine.", "series": [{"series": "On oxides, a metal atom takes 2 Cl and then 1 TMEDA", "what_changes": "the surface", "here": "bare NiO(100)"}, {"series": "On the (100) face of a rock-salt oxide, a metal atom takes 2 Cl and then 1 TMEDA", "what_changes": "the compound", "here": "NiO"}, {"series": "On bare NiO(100), one Ni atom takes 2 Cl and then 1 of a neutral base", "what_changes": "the ligand", "here": "TMEDA"}], "method": {"slab": "The slab was cut from the crystal, at r²SCAN+rVV10's lattice, as a stoichiometric and nonpolar one whose ending the learned potential PET-MAD chose. Both its sides were relaxed in r²SCAN+rVV10 before its lowest atoms were held. Its ions start in high spin, in an antiferromagnetic order. The searches for lower electronic states keep that order, and no Hubbard U is used. For this record DFT relaxed all but the 64 held atoms of the slab's 160 (Ni₈₀O₈₀), in a periodic cell of 11.75 by 12.08 Å at 76° (1.38 nm²) that is 27.5 Å high.", "dft": "Plane-wave PAW DFT in our DFT code, with a cutoff of 570 eV (around which the plane waves fade out), the Γ point alone, Gaussian smearing of 0.02 eV and a dipole correction. Each gas is one molecule in a box, at the same cutoff. Structures were converged on r²SCAN+rVV10's own forces, to 0.03 eV/Å unless a doubt says otherwise, by our optimiser, in which a learned potential only chooses the next point. Each energy is then a single point with a search for lower electronic states, magnetic ones included. The values in HSE06-D3(BJ), rev-vdW-DF2, RPBE and ωB97M-V are such single points on r²SCAN+rVV10's structures, and not those methods' own minima or saddles. RPBE has no dispersion term, so can put a state that dispersion binds, as it does a large adsorbed molecule, far too high.", "search": "Each changed surface was searched with the potential PET-MAD-S 1.6, learned from r²SCAN without spin, with D3(BJ) added, in 480 to 816 relaxations from random starts, short hot dynamics, ligands placed anew, hops of anions and hops of protons. That potential was shown Mg in place of Ni, and Zn for the reacting atom. The lowest forms were then annealed and ranked again by a second learned potential, for further starts. Only forms in which every ligand is whole and bonded to the reacting atom, and no other metal atom has moved by over 1.6 Å, were counted. Those counts include a deeper search, from new starts and with more moves of anions, for the surface with 2 Cl on its Ni atom and 2 H on its O atoms, the surface with 2 Cl and 1 TMEDA on its Ni atom and 2 H on its O atoms and the surface without its Ni atom and with 2 H in its place. Some of its starts had the Cl and OH where other ligands' searches had put them. The vacancy was also searched without the limit on moves, which gained 0.1 eV at most. More starts were then made from these states' forms and their relatives' (with other ligands, or more or fewer, on this slab or a like one), and most were first relaxed and ranked with a second learned potential. Such a start led DFT to the given form of [the surface with 2 Cl and 1 TMEDA on its Ni atom and 2 H on its O atoms]. This record's counts and times leave out that ranking, and the starts that weren't kept. Molecules' shapes and spins were searched with the learned potential OrbMol-v2. DFT relaxed the lowest one or few of each, and its own lowest is given. A lower form may exist.", "crystal": "The bulk crystal is NiO in the space group Fm-3m, relaxed in r²SCAN+rVV10, with a 8×8×8 mesh of k-points. It starts as an antiferromagnet, and its largest moment in μB ends at 1.7 in HSE06-D3(BJ), 1.4 in RPBE, 1.3 in rev-vdW-DF2, 1.6 in r²SCAN+rVV10 and 1.7 in ωB97M-V."}, "known_errors": ["This sort of step hasn't been checked against measurements on surfaces.", "A search with twice the effort and another seed led DFT to a form of one of the changed surfaces over 0.1 eV lower in 11 of 46 repeated cases (by up to 1.33 eV). Those repeats were made without any deeper search. On halides, slabs with 1.5 to 2.1 times the atoms changed 12 cases' energies by 0.076 eV on average (2.1% of their mean size), and by at most 0.22. VASP, on the same structures and where it found the same total moments, changed 26 cases' energies by 0.035 eV on average (1.3% of their mean size), and by at most 0.18. A finer k-mesh changed 24 cases' energies by 0.007 eV on average (0.2% of their mean size), and by at most 0.08.", "With two or more ligands on the atom, one search alone can miss a far lower form. ", "Molecules and crystals passed our check of the changes between like cases, against measured or tabulated enthalpies, which include the vibrations that these energies lack. r²SCAN+rVV10's mean errors, with their shares of the enthalpies' mean size, were 0.17 eV (5%) for 19 sublimations of halides, 0.10 eV (9%) for 13 gaseous dimers and adducts, 0.31 eV (33%) for 9 gas reactions that each exchange two to four F for Cl (half of it from InF₃ alone) and 0.33 eV (35%) for 4 reactions that form gaseous acetylacetonates. In the first two groups its values mostly lie above the enthalpies. On r²SCAN+rVV10's structures the four shares were 4, 8, 50 and 52% in HSE06-D3(BJ); 11, 10, 39 and 46% in rev-vdW-DF2; 43, 42, 41 and 53% in RPBE; 4, 5, 35 and 24% in ωB97M-V.", "Energies are electronic ones, extrapolated to no smearing, with no zero-point, thermal or entropy terms and no spin–orbit coupling. They hold for this slab and coverage, and the slab's size wasn't varied for this case.", "These are differences between minima. No barrier was calculated, nor any decomposition of the ligands, and each gas is the one written molecule, though some would condense or form larger ones."], "values": [{"quantity": "energy to take up the last ligand", "definition": "[the surface with 2 Cl on its Ni atom and 2 H on its O atoms] + TMEDA → [the surface with 2 Cl and 1 TMEDA on its Ni atom and 2 H on its O atoms]", "eV": {"r²SCAN+rVV10": -2.14, "HSE06-D3(BJ)": -1.88, "rev-vdW-DF2": -1.83, "RPBE": 0.28, "ωB97M-V": -2.14}, "agreement": "The 4 methods with dispersion agree on the sign, and span 0.31 eV, or 14% of r²SCAN+rVV10's value. RPBE, without dispersion, has the opposite sign to r²SCAN+rVV10."}, {"quantity": "energy for the atom to leave with its ligands", "definition": "[the surface with 2 Cl and 1 TMEDA on its Ni atom and 2 H on its O atoms] → [the surface without its Ni atom and with 2 H in its place] + NiCl₂(TMEDA)", "eV": {"r²SCAN+rVV10": 2.84, "HSE06-D3(BJ)": 2.77, "rev-vdW-DF2": 2.36, "RPBE": -0.21, "ωB97M-V": 2.73}, "agreement": "The 4 methods with dispersion agree on the sign, and span 0.48 eV, or 17% of r²SCAN+rVV10's value. RPBE, without dispersion, has the opposite sign to r²SCAN+rVV10."}, {"quantity": "energy of the whole removal from this site", "definition": "[the starting surface] + 2 HCl + TMEDA → [the surface without its Ni atom and with 2 H in its place] + NiCl₂(TMEDA)", "eV": {"r²SCAN+rVV10": -1.81, "HSE06-D3(BJ)": -1.65, "rev-vdW-DF2": -1.79, "RPBE": -1.35, "ωB97M-V": -1.66}, "agreement": "The 4 methods with dispersion agree on the sign, and span 0.16 eV, or 9% of r²SCAN+rVV10's value. RPBE, without dispersion, has the same sign as r²SCAN+rVV10."}, {"quantity": "energy of the whole removal from the bulk crystal", "definition": "[one Ni atom's share of the bulk crystal] + 2 HCl + TMEDA → NiCl₂(TMEDA) + H₂O", "eV": {"r²SCAN+rVV10": -1.39, "HSE06-D3(BJ)": -1.44, "rev-vdW-DF2": -1.46, "RPBE": -1.66, "ωB97M-V": -1.41}, "agreement": "The 4 methods with dispersion agree on the sign, and span 0.07 eV, or 5% of r²SCAN+rVV10's value. RPBE, without dispersion, has the same sign as r²SCAN+rVV10."}], "notes": ["HSE06-D3(BJ)'s values are less sure, since the program warned of the starting surface, the surface with 2 Cl on its Ni atom and 2 H on its O atoms, the surface with 2 Cl and 1 TMEDA on its Ni atom and 2 H on its O atoms and the surface without its Ni atom and with 2 H in its place (dispersion reference change).", "D3's coefficients for Ni switch near these structures, by a step of about 0.08 eV for each such atom, so HSE06-D3(BJ)'s values, and any that build on them, are less sure."], "states": {"about": "All of these are r²SCAN+rVV10's, unless a key names another method. An atom's number is its place in the cell, and a bonded neighbour is any atom within about 1.3 times the sum of the covalent radii. Atoms' moments are Hirshfeld's. A slab's gap and edges are those of the whole thin slab at its k-points, surface states and underside included, so they aren't the material's own. Where a molecule has no bound empty level, its LUMO is a state of its box. The dipole is the whole cell's, and is positive where its positive end is on top. Numbers differ from state to state. Positions are those of the reacting atom, its ligands and their bonded neighbours, or of the atoms around a vacancy, with the vacuum along +z.", "each": [{"state": "the starting surface", "formula": "Ni₈₀O₈₀", "bonded_neighbours_Å": {"Ni76": "O123 2.05, O131 2.07, O142 2.07, O139 2.08, O138 2.08"}, "bonds_that_tie_it_to_the_surface_Å": {"Ni76": [2.05, 2.07, 2.07, 2.08, 2.08]}, "bader_charges_e": {"Ni76": 1.24}, "moments_muB": {"cell": 0.0, "Ni76": -1.6, "sizes on the other Ni": "1.55 to 1.60"}, "gap_eV": {"r²SCAN+rVV10": 1.92, "HSE06-D3(BJ)": 3.71}, "band_edges_from_the_vacuum_eV": {"r²SCAN+rVV10": {"highest_filled": -4.81, "lowest_empty": -2.89}, "HSE06-D3(BJ)": {"highest_filled": -5.58, "lowest_empty": -1.87}}, "dipole_e_Å": 0.0, "positions_Å": "Ni76 4.41 7.27 14.25; O123 4.41 7.30 12.20; O131 2.94 5.81 14.26; O138 2.94 8.74 14.26; O139 5.88 8.74 14.26; O142 5.88 5.81 14.26"}, {"state": "the surface with 2 Cl on its Ni atom and 2 H on its O atoms", "formula": "Ni₈₀H₂O₈₀Cl₂", "other_starts_relaxed_by_dft_lie_higher_by_eV": [0.22, 0.57], "bonded_neighbours_Å": {"Ni76": "O131 1.99, O138 1.99, Cl161 2.26, Cl163 2.27", "H162": "O142 0.98", "H164": "O139 0.98"}, "bonds_that_tie_it_to_the_surface_Å": {"Ni76": [1.99, 1.99]}, "ligands'_bonds_to_metal_atoms_Å": ["Cl: Cl161–Ni76 2.26", "Cl: Cl163–Ni66 2.34, Cl163–Ni76 2.27"], "rise_from_its_starting_place_Å": 1.17, "bader_charges_e": {"Ni76": 1.13, "Cl161": -0.67, "Cl163": -0.6, "sum over the ligands": -1.27}, "moments_muB": {"cell": 0.0, "Ni76": -1.6, "Cl163": -0.16, "sizes on the other Ni": "1.55 to 1.61"}, "gap_eV": {"r²SCAN+rVV10": 1.55, "HSE06-D3(BJ)": 3.58}, "dipole_e_Å": -0.59}, {"state": "the surface with 2 Cl and 1 TMEDA on its Ni atom and 2 H on its O atoms", "formula": "Ni₈₀C₆H₁₈N₂O₈₀Cl₂", "other_starts_relaxed_by_dft_lie_higher_by_eV": [0.42, 0.44, 0.45, 0.53, 0.71], "bonded_neighbours_Å": {"Ni76": "O138 1.98, O131 2.18, N170 2.14, Cl164 2.31, Cl163 2.60", "H161": "O139 0.98", "H162": "O142 0.99"}, "bonds_that_tie_it_to_the_surface_Å": {"Ni76": [1.98, 2.18]}, "ligands'_bonds_to_metal_atoms_Å": ["Cl: Cl163–Ni71 2.34, Cl163–Ni76 2.60", "Cl: Cl164–Ni76 2.31", "TMEDA: N165–Ni53 2.19, N170–Ni76 2.14"], "rise_from_its_starting_place_Å": 1.46, "bader_charges_e": {"Ni76": 1.14, "Cl163": -0.67, "Cl164": -0.69, "N165": -1.02, "N170": -1.03, "sum over the ligands": -1.16}, "moments_muB": {"cell": 0.0, "Ni76": -1.61, "sizes on the other Ni": "1.55 to 1.61"}, "gap_eV": {"r²SCAN+rVV10": 1.45, "HSE06-D3(BJ)": 3.48}, "band_edges_from_the_vacuum_eV": {"r²SCAN+rVV10": {"highest_filled": -4.4, "lowest_empty": -2.94}, "HSE06-D3(BJ)": {"highest_filled": -5.26, "lowest_empty": -1.78}}, "dipole_e_Å": 0.31, "positions_Å": "Ni53 1.43 4.33 14.48; Ni71 4.35 10.27 14.35; Ni76 3.46 7.53 15.71; O131 2.89 5.85 14.45; O138 2.80 8.77 14.31; O139 6.15 8.74 14.37; O142 6.06 5.70 14.26; H161 5.74 8.66 15.25; H162 5.69 6.02 15.12; Cl163 4.46 9.75 16.62; Cl164 5.06 6.34 16.88; N165 1.13 4.04 16.63; C166 1.75 2.76 17.02; C167 -0.30 3.98 16.99; C168 1.80 5.11 17.39; C169 1.11 6.45 17.22; N170 2.04 7.60 17.30; C171 1.23 8.84 17.20; C172 2.69 7.61 18.63; H173 1.25 1.94 16.49; H174 2.80 2.77 16.75; H175 1.64 2.59 18.10; H176 -0.42 3.91 18.08; H177 -0.82 4.87 16.64; H178 -0.74 3.10 16.53; H179 1.83 4.83 18.45; H180 2.83 5.17 17.03; H181 0.62 6.48 16.24; H182 0.32 6.59 17.98; H183 1.91 9.70 17.19; H184 0.55 8.91 18.05; H185 0.64 8.82 16.28; H186 3.29 6.71 18.76; H187 1.92 7.67 19.41; H188 3.35 8.48 18.69"}, {"state": "TMEDA", "formula": "C₆H₁₆N₂", "bader_charges_e": {"N6": -1.03}}, {"state": "the surface without its Ni atom and with 2 H in its place", "formula": "Ni₇₉H₂O₈₀", "other_starts_relaxed_by_dft_lie_higher_by_eV": [0.19], "bonded_neighbours_Å": {"H160": "O138 0.97", "H161": "O130 0.97", "O130": "H161 0.97, Ni52 2.09, Ni53 2.14, Ni66 2.16, Ni54 2.16", "O138": "H160 0.97, Ni73 2.09, Ni72 2.13, Ni71 2.15, Ni77 2.18", "O122": "Ni45 1.98, Ni52 2.02, Ni73 2.02, Ni70 2.05, Ni76 2.05", "O141": "Ni59 1.97, Ni77 2.04, Ni70 2.04, Ni54 2.04", "O137": "Ni78 1.96, Ni71 2.04, Ni76 2.04, Ni66 2.04"}, "moments_muB": {"cell": 2.0, "sizes on the other Ni": "1.54 to 1.61"}, "gap_eV": {"r²SCAN+rVV10": 1.74, "HSE06-D3(BJ)": 3.6}, "dipole_e_Å": 0.1, "positions_Å": "O122 4.41 7.29 12.10; O130 2.94 5.82 14.30; O137 2.82 8.86 14.29; O138 5.87 8.75 14.29; O141 5.99 5.70 14.28; H160 5.27 8.11 14.70; H161 3.56 6.43 14.72"}, {"state": "NiCl₂(TMEDA)", "formula": "NiC₆H₁₆N₂Cl₂", "other_starts_relaxed_by_dft_lie_higher_by_eV": [0.55], "bonded_neighbours_Å": {"Ni1": "N9 2.07, N4 2.07, Cl3 2.19, Cl2 2.19"}, "bader_charges_e": {"Ni1": 1.08, "Cl2": -0.69, "Cl3": -0.69, "N4": -1.04, "N9": -1.04}, "moments_muB": {"molecule": 2.0, "Ni1": 1.63}, "homo_lumo_gap_eV": {"r²SCAN+rVV10": 2.33, "HSE06-D3(BJ)": 4.36}, "positions_Å": "Ni1 7.78 9.79 9.81; Cl2 6.06 8.75 8.94; Cl3 8.22 11.63 10.92; N4 9.24 9.70 8.34; C5 10.16 10.85 8.40; C6 8.66 9.62 6.99; C7 9.95 8.44 8.67; C8 10.13 8.31 10.17; N9 8.82 8.32 10.84; C10 8.17 7.00 10.74; C11 8.99 8.65 12.27; H12 10.61 10.93 9.39; H13 9.60 11.76 8.21; H14 10.95 10.73 7.64; H15 7.95 8.80 6.95; H16 9.45 9.49 6.24; H17 8.12 10.55 6.78; H18 9.34 7.62 8.29; H19 10.92 8.41 8.16; H20 10.68 7.39 10.40; H21 10.70 9.15 10.55; H22 7.18 7.06 11.20; H23 8.77 6.24 11.25; H24 8.02 6.73 9.70; H25 8.01 8.68 12.74; H26 9.44 9.64 12.36; H27 9.61 7.90 12.77"}, {"state": "HCl", "formula": "HCl", "bonded_neighbours_Å": {"H1": "Cl2 1.28"}, "bader_charges_e": {"H1": 0.29, "Cl2": -0.29}}, {"state": "H₂O", "formula": "H₂O", "bonded_neighbours_Å": {"H1": "O2 0.96"}, "bader_charges_e": {"H1": 0.57, "O2": -1.14}}]}, "run_times": ["r²SCAN+rVV10 relaxation in our DFT code, with the learned potential PET-MAD choosing the steps, 14 runs (160 to 188 atoms): 328 to 3,065 s each on 16 vCPUs (AMD EPYC, AMD EPYC 9755, Intel Xeon).", "r²SCAN+rVV10 single point in our DFT code, with a search for lower electronic states, 14 runs (160 to 188 atoms): 174 to 782 s each on 16 vCPUs (AMD EPYC, AMD EPYC 9755, Intel Xeon, Intel Xeon 6975P-C).", "search for low forms with the learned potential PET-MAD and D3(BJ), 19 runs (161 to 188 atoms): 1,103 to 4,625 s each on 16 vCPUs (AMD EPYC, Intel Xeon).", "search for low forms with the learned potential PET-MAD and D3(BJ) (160 atoms): 2,071 s on 32 vCPUs (AMD EPYC).", "rev-vdW-DF2 single point in our DFT code, with a search for lower electronic states, 5 runs (160 to 188 atoms): 80 to 296 s each on 16 vCPUs (AMD EPYC, AMD EPYC 9755, Intel Xeon).", "RPBE single point in our DFT code, with a search for lower electronic states, 5 runs (160 to 188 atoms): 66 to 309 s each on 16 vCPUs (AMD EPYC, AMD EPYC 9755).", "HSE06-D3(BJ) single point in our DFT code, with a search for lower electronic states, 2 runs (160 to 161 atoms): 31 to 34 s each on one H200.", "ωB97M-V single point in our DFT code, with a search for lower electronic states, 2 runs (160 to 161 atoms): 80 to 82 s each on one H200.", "anneals by molecular dynamics, and relaxations with a learned potential, and not DFT, 4 runs (161 to 188 atoms): 121 to 137 s each on one shared H100.", "HSE06-D3(BJ) single point in our DFT code, with a search for lower electronic states, 3 runs (161 to 188 atoms): 36 to 41 s each on one H100.", "ωB97M-V single point in our DFT code, with a search for lower electronic states, 3 runs (161 to 188 atoms): 92 to 116 s each on one H100.", "search for a molecule's low forms with the learned potential OrbMol-v2, 4 runs (2 to 27 atoms): 8 to 119 s each on 8 vCPUs (AMD EPYC).", "r²SCAN+rVV10 relaxation of a molecule in our DFT code, with the learned potential OrbMol-v2 choosing the steps, 5 runs (2 to 27 atoms): 13 to 252 s each on 16 vCPUs (AMD EPYC).", "r²SCAN+rVV10 single point of a molecule in our DFT code, with a search for lower electronic states, 3 runs (2 to 24 atoms): 32 to 62 s each on 8 vCPUs (AMD EPYC).", "rev-vdW-DF2 single point of a molecule in our DFT code, with a search for lower electronic states, 3 runs (2 to 24 atoms): 18 to 32 s each on 8 vCPUs (AMD EPYC).", "RPBE single point of a molecule in our DFT code, with a search for lower electronic states, 3 runs (2 to 24 atoms): 9 to 18 s each on 8 vCPUs (AMD EPYC).", "HSE06-D3(BJ) single point of a molecule in our DFT code, with a search for lower electronic states, 2 runs (24 to 27 atoms): 14 to 25 s each on one H200.", "ωB97M-V single point of a molecule in our DFT code, with a search for lower electronic states, 2 runs (24 to 27 atoms): 26 to 42 s each on one H200.", "r²SCAN+rVV10 single point of a molecule in our DFT code, with a search for lower electronic states, 2 runs (27 atoms): 166 to 415 s each on 16 vCPUs (AMD EPYC).", "rev-vdW-DF2 single point of a molecule in our DFT code, with a search for lower electronic states (27 atoms): 91 s on 16 vCPUs (AMD EPYC).", "RPBE single point of a molecule in our DFT code, with a search for lower electronic states (27 atoms): 61 s on 16 vCPUs (AMD EPYC).", "HSE06-D3(BJ) single point of a molecule in our DFT code, with a search for lower electronic states, 2 runs (2 to 3 atoms): 17 to 20 s each on 8 vCPUs (AMD EPYC).", "ωB97M-V single point of a molecule in our DFT code, with a search for lower electronic states, 2 runs (2 to 3 atoms): 60 to 66 s each on 8 vCPUs (AMD EPYC).", "r²SCAN+rVV10 single point of the bulk crystal in our DFT code, with a search for lower electronic states (4 atoms): 8 s on 16 vCPUs (AMD EPYC).", "rev-vdW-DF2 single point of the bulk crystal in our DFT code, with a search for lower electronic states (4 atoms): 5 s on 16 vCPUs (AMD EPYC).", "RPBE single point of the bulk crystal in our DFT code, with a search for lower electronic states (4 atoms): 6 s on 16 vCPUs (AMD EPYC).", "HSE06-D3(BJ) single point of the bulk crystal in our DFT code, with a search for lower electronic states (4 atoms): 15 s on one H100.", "ωB97M-V single point of the bulk crystal in our DFT code, with a search for lower electronic states (4 atoms): 19 s on one H100."]}